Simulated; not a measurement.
{"formula": "Tl2Ac2ZrSe6", "space_group": "C2/m", "property": "relaxed structure and formation energy", "method": {"name": "r²SCAN+rVV10", "program": "our DFT code", "known_error": "On compounds with a large volume per atom in our tests, it missed measured formation enthalpies by 0.06 eV per atom and volumes by 1.7% on average."}, "notes": ["A learned potential took the relaxation's first steps, and DFT finished it. No distortion of lower symmetry was looked for, except any that an order of spins or orbitals brings, so the crystal may be unstable against one.", "The values with spin–orbit coupling rest on a further run, with no atom moved. All the others leave it out. In our tests on six compounds, our DFT code and VASP differed by 0.01 eV per atom on average in the coupling's effect on the formation energy.", "The hull is built from a list of measured and predicted phases of these elements, in the same method. Most of those were relaxed by a learned potential and then loosely by DFT, which in a few left the potential's cell as it was.", "In our tests the cohesive energies of 22 transition metals missed by 0.4 eV per atom on average, and a compound carries its elements' errors in proportion.", "Without spin–orbit coupling, which lowers free atoms of Tl, Pb, Bi and Po, the cohesive energy is too high.", "A label such as Se1 counts that element's sites, in the structure's order.", "The formation energy is relative to hcp Tl, fcc Ac, ω-Zr (lower in r²SCAN+rVV10 than its usual form) and trigonal Se.", "Our list of phases has no other structure of this formula, so none was compared.", "Actinium has no stable isotope, so this crystal is radioactive.", "The gap in r²SCAN+rVV10 is typically 20 to 30% too narrow, by our tests."], "structure": {"cell": {"a": 7.573, "b": 12.9, "c": 7.898, "beta": 108.93}, "sites": [["Tl", "4g", 0, 0.1715, 0], ["Ac", "4h", 0, 0.3339, 0.5], ["Zr", "2c", 0, 0, 0.5], ["Se", "4i", 0.2193, 0, 0.2843], ["Se", "8j", 0.2222, 0.1486, 0.711]], "relaxed_in": "r²SCAN+rVV10", "before_relaxation": {"source": "a calculated one from the Alexandria database", "space_group": "C2/m", "cell": {"a": 7.624, "b": 12.969, "c": 8.095, "beta": 108.25}, "sites": [["Tl", "4g", 0, 0.1682, 0], ["Ac", "4h", 0, 0.3337, 0.5], ["Zr", "2c", 0, 0, 0.5], ["Se", "4i", 0.2222, 0, 0.2895], ["Se", "8j", 0.2194, 0.1497, 0.7059]]}}, "values": {"formation_energy_eV_per_atom": -1.572, "energy_above_hull_meV_per_atom": 99, "cohesive_energy_eV_per_atom": 4.71, "band_gap_eV": 1.53, "gap_is_direct": false, "least_direct_gap_eV": 1.87, "density_g_per_cm3": 6.5, "volume_Å3_per_atom": 33.17, "magnetic_order": "none", "formation_energy_with_spin_orbit_eV_per_atom": -1.543, "band_gap_with_spin_orbit_eV": 1.48, "least_direct_gap_with_spin_orbit_eV": 1.81, "dimensions_of_bonding": 3, "is_polar": false, "nearest_neighbours_Å": {"Zr–Se": 2.73, "Ac–Se": 3.08, "Tl–Se": 3.21}, "neighbours": {"Tl": "6 Se (2 at 3.21, 2 at 3.26 and 2 at 3.45 Å) [TlSe₆ octahedron, angles 73 to 100°]", "Ac": "6 Se (2 at 3.08, 2 at 3.09 and 2 at 3.11 Å) [AcSe₆ octahedron, angles 77 to 97°]", "Zr": "6 Se (4 at 2.73 and 2 at 2.74 Å) [ZrSe₆ octahedron]", "Se1": "1 Zr at 2.74 Å, 2 Ac at 3.11 Å and 2 Tl at 3.21 Å", "Se2": "1 Zr at 2.73 Å, 2 Ac at 3.08 and 3.09 Å and 2 Tl at 3.26 and 3.45 Å"}, "lowest_mixture_of_other_formulas": [{"formula": "Ac2ZrSe5", "space_group": "Pnma", "share_of_atoms": 0.397, "formation_energy_eV_per_atom": -2.125, "structure_is_by_analogy": true}, {"formula": "Tl4ZrSe4", "space_group": "P-1", "share_of_atoms": 0.372, "formation_energy_eV_per_atom": -0.856, "structure_is_from": "the Materials Project"}, {"formula": "TlAc5Se8", "space_group": "I-4", "share_of_atoms": 0.231, "formation_energy_eV_per_atom": -2.203, "structure_is_by_analogy": true}], "energy_above_that_mixture_meV_per_atom": 99}, "notes_on_the_results": {"notes": ["Through its 6 Se, Tl shares edges with 3 Tl, 4 Ac and 2 Zr, and corners with 4 Ac and 2 Zr. Through its 6 Se, Ac shares edges with 4 Tl, 3 Ac and 3 Zr, and corners with 4 Tl. Through its 6 Se, Zr shares edges with 4 Tl and 6 Ac, and corners with 4 Tl.", "No moments survive from a start with parallel spins.", "The band gap is indirect, from the zone-boundary point k = (0, 0, 0.5) to the zone-boundary point k = (0, 1, 0). The least direct gap lies at the zone-boundary point k = (0, 0, 0.5). Here k is in the reciprocal axes of the conventional cell."]}, "run_times": {"relaxation_and_ground_state": ["The learned potential PET-MAD, first guess at the structure, which DFT may not use (11 atoms): 16 s on 4 vCPUs (AMD EPYC).", "Our DFT code, r²SCAN+rVV10 single point, 2 runs (11 atoms, 3×3×3 k-mesh): 49 s and 91 s (spin-polarised) on 4 vCPUs (Intel Xeon).", "Our DFT code, r²SCAN+rVV10 relaxation, 2 runs (11 atoms): 50 s (96 k-points, 2 steps) and 2.3 min (3×3×3 k-mesh, 9 steps) on 16 vCPUs (Intel Xeon).", "Our DFT code, r²SCAN+rVV10 single point with band energies, 2 runs (11 atoms, 3×3×3 k-mesh): 16 s (bands at 32 k-points) and 18 s (bands at 69 k-points) on 16 vCPUs (Intel Xeon).", "Our DFT code, r²SCAN+rVV10 single point with band energies (11 atoms, 3×3×3 k-mesh, bands at 22 k-points): 62 s on 4 vCPUs (Intel Xeon).", "Our DFT code, r²SCAN+rVV10+SOC single point with band energies (11 atoms, 3×3×3 k-mesh, bands at 11 k-points): 1.8 min on 16 vCPUs (Intel Xeon).", "Together these used 1.7 vCPU-hours."]}}